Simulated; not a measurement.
{"formula": "Ca3MgSn12", "space_group": "P4/mmm", "property": "Bader charges", "method": {"name": "r²SCAN, with Bader's analysis of the density", "program": "our DFT code", "known_error": "In our tests on over 100 crystals, our DFT code's and VASP's mean charges of an element differed by 0.01 e in the median, and by about 0.3 e at most, in perchlorates, where our DFT code's match a calculation with all the electrons."}, "notes": ["Sites are numbered by element in the order of the structure's list, and are given only where an element's atoms differ by 0.05 e or more.", "A Bader charge is not an oxidation state: in a salt it's usually smaller, and in an alloy it also counts how the atoms share the space.", "Our own script averages the atoms' charges, and gives any maximum of the density on a bond between two like atoms of a non-metal or metalloid to those atoms.", "Electrons between the atoms, as in an electride, count as an atom's unless the density has a maximum there.", "The values leave out spin–orbit coupling.", "The remaining notes are on the crystal's structure and ground state.", "r²SCAN puts grey tin, the reference for Sn, about 0.1 eV per atom too far below white tin, the metal (against the real difference in Mehl et al., arXiv:2010.07168). So a metal's formation energy can be about 0.1 eV too high for each Sn atom, as our fit to measured intermetallics also finds, with a wide scatter. That changes its energy above the hull only where elemental Sn is a competing phase."], "structure": {"cell": {"a": 4.728, "c": 18.857}, "sites": [["Ca", "1a", 0, 0, 0], ["Ca", "2g", 0, 0, 0.2507], ["Mg", "1b", 0, 0, 0.5], ["Sn", "1c", 0.5, 0.5, 0], ["Sn", "1d", 0.5, 0.5, 0.5], ["Sn", "2h", 0.5, 0.5, 0.2527], ["Sn", "4i", 0, 0.5, 0.126], ["Sn", "4i", 0, 0.5, 0.3806]], "relaxed_in": "r²SCAN", "starting_structure": "a calculated one from the Alexandria database"}, "values": {"mean_charges_e": {"Ca": 1.33, "Mg": 1.52, "Sn": -0.46}, "charges_of_unlike_sites_e": {"Sn1": -0.45, "Sn2": -0.4, "Sn3": -0.47, "Sn4": -0.45, "Sn5": -0.48}, "mean_basin_volumes_Å3": {"Ca": 14.5, "Mg": 8.0, "Sn": 30.8}}, "ground_state": {"method": "r²SCAN", "program": "our DFT code", "energy_above_hull_meV_per_atom": 92, "magnetic_order": "none"}, "run_times": {"this_property": ["Our DFT code, r²SCAN single point with Bader charges (16 atoms, 512 k-points): 23 s on 16 vCPUs (Intel Xeon)."]}}